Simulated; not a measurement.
{"formula": "PbLa2Br2", "space_group": "R-3m", "property": "electric field gradients and quadrupole couplings", "method": {"name": "r²SCAN+rVV10", "program": "dft", "known_error": "In our tests on 74 crystals, 83 quadrupole couplings of various elements lay typically 10% from the measured ones, and within 25% four times in five, though small ones can be far off."}, "notes": ["The gradients are for atoms at rest. Vzz is the tensor's principal value of largest size. A coupling is the size of eQVzz/h, for the isotope's tabulated quadrupole moment Q (Stone, IAEA, INDC(NDS)-0833, 2021).", "Spin–orbit coupling is left out, which can move the gradients at and beside Pb. In our tests it moved some heavy elements' by next to nothing, and Bi's in Bi₂Se₃ by over half.", "We haven't compared a gradient at Pb with measurement, so the known error doesn't cover it.", "The remaining notes are on the crystal's structure and ground state.", "The ground state's two gaps alone don't show whether spin–orbit coupling has inverted the bands.", "Without spin–orbit coupling, the gap in r²SCAN+rVV10 of a compound of Pb, Bi or Po can be far wider than the real one, as it is in PbTe and Bi₂Te₃.", "With spin–orbit coupling a gap in r²SCAN+rVV10 is usually too narrow, unless the bands are inverted, so it needn't be nearer the real one than the gap without."], "caution": "The crystal's structure or ground state is in some doubt; see the notes after the results.", "structure": {"cell": {"a": 4.571, "c": 29.759}, "sites": [["Pb", "3a", 0, 0, 0], ["La", "6c", 0, 0, 0.3953], ["Br", "6c", 0, 0, 0.2157]], "relaxed_in": "r²SCAN+rVV10", "starting_structure": "a calculated one from the Alexandria database"}, "values": {"sites": {"Pb": {"Vzz_1e21_V_per_m2": -2.27, "asymmetry": 0.0}, "La": {"Vzz_1e21_V_per_m2": 3.48, "asymmetry": 0.0, "isotope": "139La", "quadrupole_coupling_size_MHz": 17.3, "highest_NQR_line_MHz": 3.72}, "Br": {"Vzz_1e21_V_per_m2": -3.83, "asymmetry": 0.0, "Vzz_axis": "along c", "isotope": "79Br", "quadrupole_coupling_size_MHz": 28.6, "highest_NQR_line_MHz": 14.3}}}, "ground_state": {"method": "r²SCAN+rVV10", "program": "dft", "energy_above_hull_meV_per_atom": 19, "magnetic_order": "none"}, "notes_on_the_results": {"notes": ["By Löwdin's projections, Br's p orbital along the axis of Vzz holds 1.82 electrons, and the two across it 1.79 each on average. These counts move charge from anions to cations, so they compare only between sites with like neighbours, and to about 0.03 electron. In our tests an imbalance of under 0.2 electron followed the gradient poorly.", "The remaining notes are on the crystal's structure and ground state.", "Another structure of this formula, one from OQMD in space group P-3m1, lies 8 meV per atom below the crystal."]}, "run_times": {"this_property": ["r²SCAN+rVV10 single point with electric field gradients (5 atoms, 256 k-points): 23 s on 4 vCPUs (Intel Xeon).", "r²SCAN+rVV10 single point (5 atoms, 256 k-points): 20 s on 4 vCPUs (Intel Xeon).", "Together these used 2.9 vCPU-minutes."]}}